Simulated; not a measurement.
{"formula": "CrMoO4Cl", "space_group": "C2/m", "property": "refractive index and optical absorption", "method": {"name": "r²SCAN+U by independent particles, moved to HSE06's gap, without excitons, local fields, phonons or spin–orbit coupling", "program": "dft", "known_error": "We have no test on magnets, and in our tests on 54 other crystals with direct gaps over 1.2 eV, it missed the refractive index measured below the gap by 3% on average."}, "notes": ["In a magnet one shift for all transitions is crude, and those within an ion's own shell, which colour many such crystals, are missing.", "The onsets share the error of HSE06's gap. In our tests on 44 magnetic insulators of 3d metals, HSE06 missed the measured gap, mostly an edge of absorption, by 0.7 eV on average, and was usually too wide.", "The remaining notes are on the crystal's structure and ground state.", "In our tests on oxides, the gap in r²SCAN with a U missed measured ones by 0.5 eV on average, and was about as often too wide as too narrow.", "r²SCAN+U can choose the wrong magnetic order, or give one to a crystal that really has none."], "structure": {"cell": {"a": 8.855, "b": 6.736, "c": 8.822, "beta": 119.07}, "sites": [["Cr", "4i", 0.0432, 0, 0.216], ["Mo", "4i", 0.3098, 0, 0.6746], ["O", "4i", 0.1214, 0, 0.6951], ["O", "4i", 0.2457, 0, 0.4501], ["O", "8j", 0.0612, 0.2897, 0.2261], ["Cl", "4i", 0.2005, 0, 0.0647]], "relaxed_in": "r²SCAN+U (U = 1 eV on Cr and 2.7 eV on Mo)", "starting_structure": "a calculated one from the Alexandria database"}, "values": {"refractive_index_at_long_wavelengths": 2.03, "electronic_permittivity": 4.13, "refractive_index_at_589_nm": 2.1, "refractive_index_at_589_nm_by_polarisation": {"at 11° from b": 2.08, "at 23° from a": 2.09, "at 10° from c": 2.12}, "birefringence_at_long_wavelengths": 0.032, "birefringence_at_589_nm": 0.033, "abbe_number": 21, "onset_of_direct_absorption_at_1_per_μm_eV": 3.91, "onset_above_band_gap_eV": 0.04, "onset_of_direct_absorption_at_10_per_μm_eV": 4.23, "direct_absorption_at_589_nm_per_μm": 0, "efficiency_of_an_ideal_solar_cell_0.5_μm_thick_by_direct_absorption_percent": 0.1}, "ground_state": {"method": "r²SCAN+U", "program": "dft", "energy_above_hull_meV_per_atom": 13, "magnetic_order": "antiferromagnetic"}, "notes_on_the_results": {"notes": ["Every transition is moved up by 1.21 eV, which makes the least direct gap 3.87 eV, as in HSE06. That is also its band gap.", "The transition across r²SCAN+U's least direct gap is weak: its Kane energy 2|p|²/m is 0.08 eV, as a mean over polarisations. The first transition at that point whose mean Kane energy is 1 eV or more lies 1.94 eV higher.", "Some polarisation reaches 1 per μm at 3.87 eV, and at 4.18 eV all of them do, a spread of 0.31 eV. The first polarisation lies at 9° from b and the last at 51° from c, 68° apart.", "Up to 11 eV, the mean ε₂, smoothed by 0.1 eV, has a peak of 6.3 at 6.4 eV."]}, "run_times": {"this_property": ["HSE06 single point with band energies (28 atoms, 24 k-points, bands at 8 k-points, spin-polarised): 52 s on 32 vCPUs (Intel Xeon).", "r²SCAN+U single point with independent-particle optics (28 atoms, 96 k-points, 252 bands, k·p interpolation between the k-points, spin-polarised): 3.9 min on 16 vCPUs (Intel Xeon).", "r²SCAN+U single point with independent-particle optics (28 atoms, 96 k-points, 1 k-point for the optics, 87 empty bands, spin-polarised): 2.3 min on 16 vCPUs (Intel Xeon).", "Together these used 2.1 vCPU-hours."]}}